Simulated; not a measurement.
{"formula": "Cu3GaF8", "space_group": "C2", "property": "relaxed structure and formation energy", "method": {"name": "r²SCAN", "program": "dft", "known_error": "On oxides and halides in our tests, it missed measured formation enthalpies by 0.07 eV per atom and volumes by 1% on average. Its competing phases and elements may have used any of our builds. Put on one zero, their energies agreed within 0.13 meV per atom in nine of ten, but about one magnetic run in fifty ended in another state."}, "notes": ["A learned potential took the relaxation's first steps, and DFT finished it. No distortion of lower symmetry was looked for, except any that an order of spins or orbitals brings, so the crystal may be unstable against one.", "The hull is built from a list of measured and predicted phases of these elements, in the same method. Most of those were relaxed by a learned potential and then loosely by DFT, which in a few left the potential's cell as it was.", "In our tests the cohesive energies of 22 transition metals missed by 0.4 eV per atom on average, and a compound carries its elements' errors in proportion.", "A label such as Cu1 counts that element's sites, in the structure's order.", "The formation energy is relative to fcc Cu, α-Ga and F₂ molecules.", "Our list of phases has no other structure of this formula, so none was compared.", "Without a U, r²SCAN can turn an insulating oxide or halide with moments into a metal.", "r²SCAN can give a metal moments that are too large, or that the real one lacks, and can choose the wrong order."], "caution": "Some of these results are doubtful; see the notes after them.", "structure": {"cell": {"a": 5.239, "b": 9.857, "c": 5.988, "beta": 92.63}, "sites": [["Cu", "2a", 0, 0, 0], ["Cu", "4c", 0.2447, 0.2473, 0.7551], ["Ga", "2b", 0, 0.9855, 0.5], ["F", "2a", 0, 0.1972, 0], ["F", "2a", 0, 0.7999, 0], ["F", "2b", 0, 0.1839, 0.5], ["F", "2b", 0, 0.7896, 0.5], ["F", "4c", 0.227, 0.0049, 0.756], ["F", "4c", 0.2379, 0.4714, 0.6952]], "relaxed_in": "r²SCAN", "before_relaxation": {"source": "a calculated one from the Alexandria database", "space_group": "C222", "cell": {"a": 5.401, "b": 9.728, "c": 6.144}, "sites": [["Cu", "2a", 0, 0, 0], ["Cu", "4k", 0.25, 0.25, 0.7549], ["Ga", "2d", 0, 0, 0.5], ["F", "4g", 0, 0.2013, 0], ["F", "4h", 0, 0.2027, 0.5], ["F", "8l", 0.2415, 0.0217, 0.7245]]}}, "values": {"formation_energy_eV_per_atom": -2.021, "energy_above_hull_meV_per_atom": 92, "cohesive_energy_eV_per_atom": 3.82, "band_gap_eV": 0.0, "states_at_fermi_level_per_eV_per_atom": 0.23, "unenhanced_sommerfeld_coefficient_mJ_per_K2_per_mol_of_atoms": 0.54, "density_g_per_cm3": 4.43, "volume_Å3_per_atom": 12.87, "magnetic_order": "ferromagnetic", "kind_of_order_is_decided_in_this_method": true, "net_moment_μB_per_formula_unit": 2.0, "dimensions_of_bonding": 3, "is_polar": true, "nearest_neighbours_Å": {"Ga–F": 1.85, "Cu–F": 1.93}, "neighbours": {"Cu1": "6 F (4 at 1.93 to 1.97 and 2 at 2.25 Å) [CuF₆ octahedron, uneven bonds, angles 76 to 104°]", "Cu2": "6 F at 2.01 to 2.39 Å", "Ga": "6 F at 1.85 to 1.96 Å [GaF₆ octahedron, angles 84 to 96°]", "F1 and F2": "3 Cu at 1.94 to 2.05 Å", "F3, F4 and F6": "1 Ga at 1.85 to 1.96 Å and 2 Cu at 2.05 to 2.25 Å", "F5": "1 Ga at 1.91 Å and 2 Cu at 1.93 and 2.39 Å"}, "shortest_distances_of_other_pairs_Å": {"Cu–Ga": 3.0, "Cu–Cu": 3.15}, "lowest_mixture_of_other_formulas": [{"formula": "CuF2", "space_group": "P2_1/c", "share_of_atoms": 0.625, "formation_energy_eV_per_atom": -1.833, "structure_is_from": "the Materials Project"}, {"formula": "GaF3", "space_group": "R-3c", "share_of_atoms": 0.333, "formation_energy_eV_per_atom": -2.903, "structure_is_from": "the Materials Project"}, {"formula": "Cu", "share_of_atoms": 0.042}], "energy_above_that_mixture_meV_per_atom": 92}, "notes_on_the_results": {"notes": ["The states at the Fermi level are averaged over about 0.1 eV. Its bands overlap so little that this average may be what gives it most of them, so they and the Sommerfeld coefficient are only rough.", "In a separate calculation of its elastic constants at 0 K, a strain lowered the structure's energy, so it came out mechanically unstable. These values are for it undistorted.", "The crystal's relaxation began in space group C222 with 12 atoms in the primitive cell, and didn't keep that symmetry.", "Through its 6 F, Cu1 shares edges with 4 Cu and 2 Ga. Through its 6 F, Cu2 shares edges with 2 Cu and 2 Ga, and corners with 4 Cu (Cu–F–Cu 144 to 157°). Through its 6 F, Ga shares edges with 6 Cu.", "It has no gap, as the valence and conduction bands overlap, by at least 0.05 eV."]}, "run_times": {"relaxation_and_ground_state": ["The learned potential PET-MAD, first guess at the structure, which DFT may not use (12 atoms): 14 s on 4 vCPUs (AMD EPYC).", "r²SCAN single point, 11 runs (12 atoms): from 17 s (72 k-points, spin-polarised) to 40 s (240 k-points, spin-polarised, light settings) on 4 vCPUs (AMD EPYC), summing to 5.3 min.", "r²SCAN single point, 27 runs (spin-polarised): from 8 s (12 atoms, 288 k-points, light settings) to 74 s (24 atoms, 280 k-points) on 16 vCPUs (AMD EPYC), summing to 11 min.", "r²SCAN relaxation, 4 runs (spin-polarised): from 27 s (12 atoms, 300 k-points, 6 steps) to 3.2 min (24 atoms, 280 k-points, 13 steps) on 16 vCPUs (AMD EPYC), summing to 4.8 min.", "r²SCAN single point with band energies, 3 runs (12 atoms, 600 k-points, spin-polarised): from 34 s (bands at 22 k-points) to 69 s (bands at 414 k-points) on 16 vCPUs (AMD EPYC), summing to 2.3 min.", "Together these used 5.3 vCPU-hours."]}}